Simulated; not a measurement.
{"formula": "Ca3Zn4Sn2", "space_group": "C2/m", "property": "electric field gradients and quadrupole couplings", "method": {"name": "r²SCAN", "program": "dft", "known_error": "In our tests on 74 crystals, 83 quadrupole couplings of various elements lay typically 10% from the measured ones, and within 25% four times in five, though small ones can be far off."}, "notes": ["The gradients are for atoms at rest. Vzz is the tensor's principal value of largest size. A coupling is the size of eQVzz/h, for the isotope's tabulated quadrupole moment Q (Stone, IAEA, INDC(NDS)-0833, 2021). A site's number counts its element's sites in the structure's order.", "Spin–orbit coupling is left out, which can move the gradients at and beside Sn. In our tests it moved some heavy elements' by next to nothing, and Bi's in Bi₂Se₃ by over half."], "caution": "Some of these results are doubtful; see the notes after them.", "values": {"sites": {"Ca1": {"Vzz_1e21_V_per_m2": -0.5, "asymmetry": 0.99, "isotope": "43Ca", "quadrupole_coupling_size_MHz": 0.492, "highest_NQR_line_MHz": 0.094}, "Ca2": {"Vzz_1e21_V_per_m2": -0.35, "asymmetry": 0.11, "isotope": "43Ca", "quadrupole_coupling_size_MHz": 0.343, "highest_NQR_line_MHz": 0.073}, "Zn1": {"Vzz_1e21_V_per_m2": 8.57, "asymmetry": 0.41, "Vzz_axis": "at 86° to its shortest bond (to Zn)", "isotope": "67Zn", "quadrupole_coupling_size_MHz": 25.3, "highest_NQR_line_MHz": 7.36}, "Zn2": {"Vzz_1e21_V_per_m2": 8.75, "asymmetry": 0.29, "Vzz_axis": "at 87° to its shortest bond (to Zn)", "isotope": "67Zn", "quadrupole_coupling_size_MHz": 25.8, "highest_NQR_line_MHz": 7.62}, "Sn": {"Vzz_1e21_V_per_m2": 4.04, "asymmetry": 0.25}}}, "structure": {"cell": {"a": 10.984, "b": 4.55, "c": 8.902, "beta": 110.42}, "sites": [["Ca", "2a", 0, 0, 0], ["Ca", "4i", 0.3336, 0, 0.3299], ["Zn", "4i", 0.0606, 0, 0.4052], ["Zn", "4i", 0.2816, 0, 0.961], ["Sn", "4i", 0.3899, 0, 0.726]], "relaxed_in": "r²SCAN", "starting_structure": "a guess, made by putting other elements into a known structure and scaling its cell"}, "ground_state": {"method": "r²SCAN", "program": "dft", "energy_above_hull_meV_per_atom": 27, "magnetic_order": "none"}, "notes_on_the_results": {"notes": ["At Ca1, Ca2 and Sn, a coarser mesh of k-points may change the gradient by up to a quarter, or by 0.04 × 10²¹ V/m² where it is small.", "Where the asymmetry is near 1, Vzz's sign and axis say little."]}, "run_times": {"this_property": ["r²SCAN single point with electric field gradients, 2 runs (9 atoms): 21 s (960 k-points) and 52 s (1,920 k-points) on 16 vCPUs (Intel Xeon)."]}}